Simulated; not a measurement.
{"formula": "NaSmTe2", "space_group": "R-3m", "property": "electric field gradients and quadrupole couplings", "method": {"name": "r²SCAN+rVV10", "program": "our DFT code", "known_error": "In our tests on 74 crystals, 83 quadrupole couplings of various elements lay typically 10% from the measured ones, and within 25% four times in five, though small ones can be far off."}, "notes": ["The gradients are for atoms at rest. Vzz is the tensor's principal value of largest size. A coupling is the size of eQVzz/h, for the isotope's tabulated quadrupole moment Q (Stone, IAEA, INDC(NDS)-0833, 2021).", "Spin–orbit coupling is left out, which can move the gradients at and beside Te. In our tests it moved some heavy elements' by next to nothing, and Bi's in Bi₂Se₃ by over half.", "Any hyperfine field from the 4f moments of Sm is left out.", "The remaining notes are on the crystal's structure and ground state.", "Sm is calculated as trivalent, with its 4f electrons held in the core, so their moment and levels are left out. Its PAW file is pslibrary's, regenerated with an added f projector that was set by agreement with VASP.", "Sm's empty 4f level may really lie below the conduction band, and narrow the gap.", "The gap in r²SCAN+rVV10 is typically 20 to 30% too narrow, by our tests.", "With spin–orbit coupling a gap in r²SCAN+rVV10 is usually too narrow, so it needn't be nearer the real one than the gap without.", "The ground state's values with spin–orbit coupling are our DFT code's without it, plus the changes that VASP finds in r²SCAN, since our DFT code can't add it with our PAW files that hold 4f electrons in the core."], "caution": "The crystal's structure or ground state is in some doubt; see the notes after the results.", "structure": {"cell": {"a": 4.469, "c": 22.27}, "sites": [["Na", "3a", 0, 0, 0], ["Sm", "3b", 0, 0, 0.5], ["Te", "6c", 0, 0, 0.2467]], "relaxed_in": "r²SCAN+rVV10", "starting_structure": "a calculated one from the Materials Project"}, "values": {"sites": {"Na": {"Vzz_1e21_V_per_m2": -0.02, "asymmetry": 0.0, "Vzz_axis": "along c", "isotope": "23Na", "quadrupole_coupling_size_MHz": 0.049, "highest_NQR_line_MHz": 0.025}, "Sm": {"Vzz_1e21_V_per_m2": null}, "Te": {"Vzz_1e21_V_per_m2": -0.26, "asymmetry": 0.0}}}, "ground_state": {"method": "r²SCAN+rVV10", "program": "our DFT code", "energy_above_hull_meV_per_atom": 0, "magnetic_order_without_4f_moments": "none"}, "notes_on_the_results": {"notes": ["In 10²¹ V/m², Vzz comes out as −0.19 (asymmetry 0.00) at Sm. That isn't given as a value, since the 4f electrons are frozen as a round shell, which leaves out their own gradient.", "The remaining notes are on the crystal's structure and ground state.", "The ground state's band edges weren't searched for again with spin–orbit coupling, so its gap with that may be too wide."]}, "run_times": {"this_property": ["Our DFT code, r²SCAN+rVV10 single point with electric field gradients (4 atoms, 338 k-points): 8 s on 4 vCPUs (AMD EPYC)."]}}